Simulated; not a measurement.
{"formula": "Y2Rh3Ga", "space_group": "R-3m", "property": "phonon-limited electrical resistivity", "method": {"name": "Harmonic phonons and their coupling to the electrons by linear response in r²SCAN, without spin–orbit coupling, and then the Boltzmann equation, whose result our own script scales to the converged plasma energy", "program": "dft", "known_error": "In our tests it gave 0.35 to 1.6 times the measured resistivities of 37 compounds, and typically 0.85 times."}, "notes": ["The mesh of phonons stands for a supercell 12 Å wide. The electrons' smearing of 0.4 eV, with which the phonons were calculated, can hide a weak charge-density wave. For the sums over the Fermi surface, the phonons and their coupling were interpolated onto a much denser mesh.", "The resistivity that is given without an axis is the inverse of the conductivity's mean over directions, the mean free path is a mean too, and the plasma energy a root mean square.", "In our tests on 20 superconductors, λ in r²SCAN was typically 1.5 times the value inferred from experiment."], "caution": "Some of these results are doubtful; see the notes after them.", "values": {"resistivity_300K_microohm_cm": 26, "resistivity_by_axis_300K_microohm_cm": {"a": 35, "c": 16}, "resistivity_rise_300K_percent_per_K": 0.35, "resistivity_77K_microohm_cm": 4.7, "resistivity_of_8nm_wire_along_best_of_three_axes_300K_microohm_cm": 25, "current_weighted_mean_free_path_300K_nm": 6.8, "drude_lifetime_300K_fs": 12, "electronic_thermal_conductivity_by_wiedemann_franz_300K_W_per_m_K": 29, "plasma_energy_eV": 3.9, "plasma_energy_by_axis_eV": {"a": 3.4, "c": 4.9}, "root_mean_square_fermi_speed_1e6_m_per_s": 0.48, "states_of_both_spins_at_fermi_level_per_eV_per_atom": 0.44, "electron_phonon_coupling_lambda": 0.34, "transport_electron_phonon_coupling": 0.34, "phonon_energy_below_which_half_of_the_transport_coupling_lies_meV": 13, "phonon_energy_below_which_half_of_the_resistivity_at_77K_lies_meV": 11}, "structure": {"cell": {"a": 5.589, "c": 11.795}, "sites": [["Y", "6c", 0, 0, 0.3695], ["Rh", "9d", 0.5, 0, 0.5], ["Ga", "3a", 0, 0, 0]], "relaxed_in": "r²SCAN", "starting_structure": "a calculated one from the Open Quantum Materials Database"}, "ground_state": {"method": "r²SCAN", "program": "dft", "energy_above_hull_meV_per_atom": 0, "magnetic_order": "none"}, "notes_on_the_results": {"notes": ["In μΩ cm, the resistivity is 1207 times the transport coupling, λ_tr, over the square of the plasma energy in eV, times 0.97 for how fully 300 K excites the phonons, and times 0.99 for the rest: the current favours the states that scatter least, and the bands change within kT of the Fermi level. The rise with temperature and the value at 77 K are by Ziman's formula, which at 77 K lay 10 to 80% above the full Boltzmann equation in our tests.", "The wire is a square one along c, the best of three directions at right angles, whose walls scatter every electron diffusely. Wires in other directions may differ: in our two tests on cubic metals, they gave up to 7% more in NiAl, and about twice as much in ReO₃.", "The mean free path isn't scaled to the converged plasma energy, and its convergence with the mesh for the Fermi surface wasn't checked. With an eighth of the points on the mesh for the Fermi surface, the resistivity comes out within 1%, and the wire's differs by 1%. The full mesh's density of states is within 3% of the converged one. The phonons' own mesh wasn't refined. At q = (0, 0, 1.5) and q = (0.5, 0, 0.5) in the reciprocal axes of the cell that is given, where a distortion would double the primitive cell, the phonons are merely interpolated, so an instability there could be missed."]}, "run_times": {"this_property": ["r²SCAN single point, 2 runs (6 atoms): 6 s (80 k-points) and 15 s (10×10×10 k-mesh) on 4 vCPUs (Intel Xeon).", "r²SCAN relaxation (6 atoms, 500 k-points, 2 steps): 17 s on 4 vCPUs (Intel Xeon).", "r²SCAN DFPT electron–phonon coupling with its ground state, Boltzmann resistivity and Eliashberg equations (6 atoms, 432 k-points, 16-point q-mesh, 8,192-point fine k- and q-mesh): 14 min on 60 vCPUs (Intel Xeon).", "Together these used 14 vCPU-hours."]}}